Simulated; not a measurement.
{"formula": "Li2O2", "space_group": "P-6m2", "property": "relaxed structure and formation energy", "method": {"name": "r²SCAN", "program": "dft", "known_error": "On oxides and halides in our tests, it missed measured formation enthalpies by 0.07 eV per atom and volumes by 1% on average. Its competing phases and elements may have used any of our builds. Put on one zero, their energies agreed within 0.13 meV per atom in nine of ten, but about one magnetic run in fifty ended in another state."}, "notes": ["A learned potential took the relaxation's first steps, and DFT finished it. No distortion of lower symmetry was looked for, except any that an order of spins or orbitals brings, so the crystal may be unstable against one.", "The hull is built from a list of measured and predicted phases of these elements, in the same method. Most of those were relaxed by a learned potential and then loosely by DFT, which in a few left the potential's cell as it was.", "A label such as Li1 counts that element's sites, in the structure's order.", "The formation energy is relative to bcc Li and O₂ molecules.", "The gap in r²SCAN is typically 20 to 30% too narrow, by our tests."], "values": {"formation_energy_eV_per_atom": -1.497, "energy_above_hull_meV_per_atom": 31, "cohesive_energy_eV_per_atom": 3.71, "band_gap_eV": 2.35, "gap_is_direct": false, "least_direct_gap_eV": 2.9, "density_g_per_cm3": 2.33, "volume_Å3_per_atom": 8.17, "magnetic_order": "none", "dimensions_of_bonding": 3, "is_polar": false, "nearest_neighbours_Å": {"O–O": 1.52, "Li–O": 1.94}, "neighbours": {"Li1": "6 O at 1.94 Å", "Li2": "6 O at 2.16 Å [distorted LiO₆ trigonal prism]", "O": "1 O at 1.52 Å and 6 Li (3 at 1.94 and 3 at 2.16 Å)"}, "shortest_distances_of_other_pairs_Å": {"Li–Li": 2.66}, "lowest_mixture_of_other_formulas": [{"formula": "Li2O", "space_group": "Fm-3m", "share_of_atoms": 0.75, "formation_energy_eV_per_atom": -1.982, "structure_is_from": "the Materials Project"}, {"formula": "O2", "space_group": "C2/m", "share_of_atoms": 0.25, "formation_energy_eV_per_atom": -0.028, "structure_is_from": "the Materials Project"}], "energy_above_that_mixture_meV_per_atom": -3}, "measured": ["Measured on Li2O2 (P63/mmc): density 2.31 g/cm³.", "Measured on Li2O2 (P63/mmc): density 2.297 g/cm³.", "Measured on Li2O2 (hexagonal, P63/mmc): density 2.31 g/cm³ (298 K).", "Measured on Li2O2 (P63/mmc): formation enthalpy -151.9 kcal/mol (298 K).", "Measured on Li2O2 (P63/mmc): formation enthalpy -633 kJ/mol (298 K).", "Measured on Li2O2 (P63/mmc): formation enthalpy -636 kJ/mol (298 K).", "Measured on Li2O2 (P63/mmc): optical gap 3.0 eV (powder, 295 K, UV/Vis diffuse reflectance).", "Measured on LiO (P63/mmc): volume 8.37 Å³/atom (diffraction)."], "structure": {"cell": {"a": 3.096, "c": 3.94}, "sites": [["Li", "1a", 0, 0, 0], ["Li", "1d", "1/3", "2/3", 0.5], ["O", "2i", "2/3", "1/3", 0.1934]], "relaxed_in": "r²SCAN", "before_relaxation": {"source": "a calculated one from the Alexandria database", "space_group": "P-6m2", "cell": {"a": 3.16, "c": 3.992}, "sites": [["Li", "1a", 0, 0, 0], ["Li", "1d", "1/3", "2/3", 0.5], ["O", "2i", "2/3", "1/3", 0.1936]]}}, "notes_on_the_results": {"notes": ["Through its 6 O, each Li shares edges with 12 Li, and corners with 6 Li (Li–O–Li 169°).", "The crystal lies 31 meV per atom above another structure of this formula, one from the Materials Project in space group P6_3/mmc. That structure has a formation energy of −1.528 eV per atom and 8.0 Å³ per atom, and is listed with 8 atoms in its primitive cell. On its own mesh of k-points, that structure's gap is 2.8 eV in r²SCAN.", "No moments survive from a start with parallel spins.", "The band gap is indirect, from Γ to A. The least direct gap lies at A."]}, "run_times": {"relaxation_and_ground_state": ["The learned potential PET-MAD, first guess at the structure, which DFT may not use (4 atoms): 8 s on 4 vCPUs (AMD EPYC).", "r²SCAN single point, 2 runs (4 atoms): 5 s (1,440 k-points) and 6 s (384 k-points, spin-polarised) on 4 vCPUs (AMD EPYC).", "r²SCAN relaxation (4 atoms, 384 k-points, 7 steps): 6 s on 4 vCPUs (AMD EPYC).", "r²SCAN single point with band energies, 2 runs (4 atoms, 384 k-points): 5 s (bands at 13 k-points) and 6 s (bands at 150 k-points) on 4 vCPUs (AMD EPYC).", "Together these used 2.4 vCPU-minutes."]}}